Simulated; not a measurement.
{"formula": "Ca3CoIrO6", "space_group": "C2/c", "property": "phonon spectrum", "method": {"name": "harmonic phonons by finite displacements in r²SCAN+U", "program": "The DFT code for the forces and phonopy 4.13 for the interpolation, with our own scripts for the force constants and sums", "known_error": "In our tests of r²SCAN on magnetic insulators, mostly with a U, the highest optical frequency at Γ, without any longitudinal shift, was typically 1% from the measured one and at worst 35% (17 crystals), and the entropy, which lacks the spins' part, up to 22% too low (4)."}, "notes": ["The force constants are from frozen waves at 8 distinct wavevectors, on a superlattice that is at least 12 Å across.", "Its magnetic state has less symmetry than its space group, as has any distortion that comes with it, which can split modes, and where it makes two kinds of one named point, the softer is listed.", "The LO–TO splitting is from Born charges and ε∞ found by perturbation theory with PBEsol+U, on the crystal as relaxed in PBEsol+U, with a U of 3.32 eV on Co and 2.5 eV on Ir, so the longitudinal modes and the highest frequency are less sure than the rest.", "The sums over the modes are given whether or not the crystal survives to each temperature, and leave out anharmonicity, thermal expansion and the spins' part.", "An instability between the calculated wavevectors could be missed, as could a weak one to a uniform strain.", "The Debye temperature is that of a Debye spectrum with the same mean frequency, and can lie far from the usual one, which rests on the sound waves.", "The dispersion's lines are in the reciprocal axes of the conventional cell, and run from Γ up to the wave that doubles the primitive cell. A point with * is interpolated, which is least sure for the lowest branches, and can make a real mode imaginary. At ζ = 0 the longitudinal modes have their shift for that direction. The moments make some equivalent directions unlike. Each line is only one of those, and its indices don't say which.", "Wavevectors q are in the reciprocal axes of the conventional cell.", "The values leave out spin–orbit coupling.", "The remaining notes are on the crystal's structure and ground state.", "With spin–orbit coupling a gap in r²SCAN+U is usually too narrow, so it needn't be nearer the real one than the gap without.", "The magnetic orders were compared without spin–orbit coupling, which is strong on Ir, and can change which is lowest.", "r²SCAN+U can choose the wrong magnetic order, or give one to a crystal that really has none.", "With a U, an order of the d orbitals can distort a crystal far more than it really does."], "caution": "Some of these results are doubtful; see the notes after them.", "structure": {"cell": {"a": 9.066, "b": 9.193, "c": 6.356, "beta": 91.8}, "sites": [["Ca", "4e", 0, 0.1115, 0.25], ["Ca", "8f", 0.1822, 0.4302, 0.3834], ["Co", "4e", 0, 0.7429, 0.25], ["Ir", "4c", 0.25, 0.25, 0], ["O", "8f", 0.0539, 0.3524, 0.0366], ["O", "8f", 0.1231, 0.0822, 0.91], ["O", "8f", 0.2331, 0.3208, 0.7044]], "relaxed_in": "r²SCAN+U (U = 2.3 eV on Co)", "starting_structure": "a calculated one from the Materials Cloud three-dimensional crystals database, as copied in the data set Massive Atomic Diversity"}, "values": {"has_imaginary_modes": false, "highest_frequency_cm-1": 681, "optical_frequencies_at_gamma_cm-1": [63, 105, 121, 125, 134, 147, 149, 151, 155, 170, 170, 172, 174, 175, 176, 180, 191, 196, 200, 204, 210, 213, 220, 233, 240, 243, 246, 251, 251, 253, 256, 257, 278, 279, 291, 294, 303, 309, 316, 317, 320, 342, 356, 357, 361, 368, 375, 383, 396, 441, 489, 537, 550, 556, 580, 597, 604, 605, 612, 634, 642, 660, 681], "frequencies_at_zone_boundary_cm-1": {"q = (1, 0, 0)": [30, 79, 86, 102, 108, 111, 117, 123, 135, 140, 151, 152, 158, 161, 161, 176, 182, 183, 184, 188, 194, 196, 197, 200, 212, 214, 219, 221, 229, 247, 251, 257, 261, 265, 270, 280, 282, 284, 288, 293, 325, 334, 338, 342, 346, 351, 364, 369, 370, 386, 391, 396, 451, 471, 557, 570, 582, 585, 593, 606, 626, 627, 647, 662, 662, 666], "q = (1/2, 1/2, 0)": [66, 66, 85, 86, 100, 104, 122, 124, 133, 142, 147, 152, 161, 170, 173, 175, 185, 186, 190, 190, 192, 197, 200, 208, 209, 211, 222, 225, 234, 241, 248, 256, 260, 264, 269, 272, 282, 287, 294, 302, 322, 323, 333, 337, 351, 352, 360, 362, 377, 379, 391, 400, 464, 470, 552, 566, 572, 579, 595, 602, 624, 633, 644, 648, 666, 672], "q = (1/2, 1/2, 1/2)": [69, 79, 92, 102, 102, 104, 121, 124, 141, 143, 146, 153, 156, 167, 168, 175, 176, 184, 188, 189, 196, 199, 199, 206, 210, 217, 224, 230, 238, 242, 247, 251, 254, 260, 262, 270, 276, 286, 300, 302, 304, 314, 325, 334, 347, 352, 363, 377, 378, 387, 410, 415, 444, 467, 544, 559, 585, 586, 599, 606, 631, 641, 646, 655, 660, 665], "q = (0, 0, 1/2)": [72, 72, 88, 88, 104, 104, 121, 121, 134, 134, 157, 157, 168, 168, 175, 176, 180, 180, 188, 188, 196, 196, 200, 200, 222, 222, 227, 228, 230, 231, 246, 246, 261, 261, 267, 267, 277, 277, 307, 308, 318, 319, 325, 325, 349, 349, 361, 361, 382, 382, 408, 409, 461, 462, 551, 551, 570, 571, 609, 609, 623, 623, 659, 659, 664, 665], "q = (1, 0, 1/2)": [88, 88, 108, 109, 122, 122, 126, 126, 130, 130, 137, 138, 161, 161, 163, 164, 179, 179, 188, 189, 201, 201, 207, 207, 214, 214, 220, 220, 228, 228, 236, 236, 247, 247, 269, 269, 282, 282, 305, 306, 314, 314, 348, 348, 350, 351, 368, 368, 376, 376, 404, 404, 456, 456, 575, 575, 584, 584, 610, 611, 639, 639, 646, 646, 656, 656]}, "dispersion_cm-1": {"(ζ, 0, 0)": {"ζ = 0": [0, 0, 0, 63, 106, 121, 125, 135, 147, 149, 151, 163, 170, 170, 173, 173, 175, 176, 184, 191, 196, 200, 204, 210, 220, 222, 233, 241, 243, 246, 251, 251, 253, 257, 260, 278, 279, 291, 301, 303, 309, 316, 320, 327, 342, 356, 361, 365, 375, 380, 383, 422, 441, 489, 546, 550, 579, 591, 597, 605, 612, 628, 634, 642, 660, 681], "ζ = 1/2*": [53, 60, 90, 93, 105, 108, 117, 125, 135, 140, 149, 151, 155, 168, 170, 172, 180, 180, 185, 191, 196, 197, 200, 203, 214, 217, 223, 228, 234, 239, 254, 258, 263, 264, 270, 274, 282, 289, 296, 307, 310, 317, 325, 335, 355, 359, 364, 368, 370, 377, 387, 403, 459, 474, 560, 562, 569, 583, 600, 607, 611, 630, 640, 654, 661, 675], "ζ = 1": [30, 79, 86, 102, 108, 111, 117, 123, 135, 140, 151, 152, 158, 161, 161, 176, 182, 183, 184, 188, 194, 196, 197, 200, 212, 214, 219, 221, 229, 247, 251, 257, 261, 265, 270, 280, 282, 284, 288, 293, 325, 334, 338, 342, 346, 351, 364, 369, 370, 386, 391, 396, 451, 471, 557, 570, 582, 585, 593, 606, 626, 627, 647, 662, 662, 666]}, "(0, ζ, 0)": {"ζ = 0": [0, 0, 0, 63, 105, 121, 125, 134, 148, 149, 151, 155, 170, 171, 172, 173, 175, 176, 180, 191, 196, 200, 204, 213, 220, 233, 238, 240, 246, 251, 251, 252, 256, 257, 266, 278, 279, 291, 294, 303, 315, 317, 320, 335, 342, 356, 357, 368, 373, 375, 396, 402, 441, 489, 537, 553, 556, 597, 599, 604, 612, 634, 642, 657, 660, 681], "ζ = 1/2*": [24, 47, 73, 95, 97, 115, 124, 126, 138, 151, 153, 154, 157, 168, 169, 178, 180, 185, 186, 191, 192, 199, 200, 206, 209, 222, 226, 230, 232, 247, 251, 252, 257, 260, 266, 277, 279, 291, 302, 303, 323, 324, 332, 334, 342, 355, 355, 368, 375, 383, 392, 398, 446, 481, 548, 564, 568, 590, 592, 602, 619, 633, 647, 656, 661, 676], "ζ = 1": [30, 79, 86, 102, 108, 111, 117, 123, 135, 140, 151, 152, 158, 161, 161, 176, 182, 183, 184, 188, 194, 196, 197, 200, 212, 214, 219, 221, 229, 247, 251, 257, 261, 265, 270, 280, 282, 284, 288, 293, 325, 334, 338, 342, 346, 351, 364, 369, 370, 386, 391, 396, 451, 471, 557, 570, 582, 585, 593, 606, 626, 627, 647, 662, 662, 666]}, "(0, 0, ζ)": {"ζ = 0": [0, 0, 0, 63, 106, 121, 125, 137, 147, 149, 151, 156, 170, 170, 173, 173, 175, 176, 183, 191, 196, 200, 204, 210, 220, 232, 233, 243, 246, 246, 251, 253, 255, 257, 266, 278, 279, 291, 299, 303, 309, 316, 320, 320, 342, 356, 361, 364, 375, 383, 385, 420, 441, 489, 537, 550, 572, 580, 597, 605, 612, 634, 642, 659, 660, 681], "ζ = 1/4*": [36, 44, 77, 78, 101, 117, 120, 130, 134, 143, 156, 162, 164, 167, 172, 174, 177, 180, 188, 192, 195, 202, 203, 208, 212, 221, 230, 232, 243, 245, 246, 253, 257, 260, 265, 273, 279, 281, 303, 310, 312, 316, 322, 325, 342, 350, 360, 365, 377, 386, 395, 417, 445, 481, 542, 552, 571, 577, 602, 608, 611, 637, 643, 661, 661, 676], "ζ = 1/2": [72, 72, 88, 88, 104, 104, 121, 121, 134, 134, 157, 157, 168, 168, 175, 176, 180, 180, 188, 188, 196, 196, 200, 200, 222, 222, 227, 228, 230, 231, 246, 246, 261, 261, 267, 267, 277, 277, 307, 308, 318, 319, 325, 325, 349, 349, 361, 361, 382, 382, 408, 409, 461, 462, 551, 551, 570, 571, 609, 609, 623, 623, 659, 659, 664, 665]}}, "density_of_states": {"bin_width_cm-1": 40, "percent_of_modes": [0, 3, 6, 10, 14, 11, 11, 7, 8, 6, 2, 3, 0, 2, 6, 5, 6, 0]}, "mean_frequency_cm-1": 306, "mean_frequency_by_element_cm-1": {"Ca": 210, "Co": 174, "Ir": 194, "O": 395}, "debye_temperature_of_the_mean_frequency_K": 588, "widest_gap_cm-1": 48, "branch_groups": [{"branches": 52, "range_cm-1": [0, 427], "kinetic_energy_percent": {"O": 44, "Ca": 34, "Co": 11, "Ir": 10}}, {"branches": 2, "range_cm-1": [441, 489], "kinetic_energy_percent": {"O": 95}}, {"branches": 12, "range_cm-1": [537, 681], "kinetic_energy_percent": {"O": 94}}], "zero_point_energy_meV_per_atom": 57.0, "vibrational_free_energy_meV_per_atom": {"50 K": 57, "100 K": 55, "200 K": 45, "298 K": 26, "600 K": -69, "1000 K": -252}, "vibrational_entropy_J_per_K_mol_atoms": {"50 K": 1.2, "100 K": 5.3, "200 K": 14.4, "298 K": 21.9, "600 K": 37.5, "1000 K": 49.8}, "isochoric_heat_capacity_J_per_K_mol_atoms": {"50 K": 3.0, "100 K": 9.3, "200 K": 16.9, "298 K": 20.4, "600 K": 23.6, "1000 K": 24.4}, "isochoric_specific_heat_at_298_K_J_per_g_K": 0.479, "mean_on_site_force_constant_N_per_m": {"Ca": 114, "Co": 133, "Ir": 679, "O": 175}, "rms_displacement_along_one_axis_at_298_K_Å": {"Ca": 0.081, "Co": 0.097, "Ir": 0.058, "O": 0.094}, "rms_displacement_along_one_axis_at_0_K_Å": {"Ca": 0.047, "Co": 0.046, "Ir": 0.026, "O": 0.059}, "rms_displacement_by_axis_at_298_K_Å": {"Ca": {"a": 0.083, "b": 0.081, "c": 0.08}, "Co": {"a": 0.103, "b": 0.088, "c": 0.101}, "Ir": {"a": 0.058, "b": 0.059, "c": 0.057}, "O": {"a": 0.097, "b": 0.096, "c": 0.089}}}, "ground_state": {"method": "r²SCAN+U", "program": "dft", "energy_above_hull_meV_per_atom": 28, "magnetic_order": "antiferromagnetic", "kind_of_order_is_decided_in_this_method": false}, "notes_on_the_results": {"notes": ["The optical frequencies at Γ are without the shift of the longitudinal modes, which takes none above the highest.", "The zone's boundary is listed only where a wave doubles the cell. The softest mode there has 53% of its kinetic energy on O and 39% on Co. O moves furthest.", "The forces are those of its calculated antiferromagnetic order at 0 K.", "Its d or f orbitals are ordered, and how its modes split depends on which of their states the search found.", "The remaining notes are on the crystal's structure and ground state.", "The crystal's relaxation began in space group R-3c with 22 atoms in the primitive cell, and didn't keep that symmetry.", "The magnetic order is undecided, since the lowest states are too close to rank with confidence.", "The gap depends on the order: in r²SCAN+U and on the same k-points, another state, with a net moment of 4.0 μB per formula unit, has a gap that is 0.07 eV narrower.", "The ground state's band edges weren't searched for again with spin–orbit coupling, so its gap with that may be too wide.", "The crystal has moments on Ir, which has no U, and in our tests on such compounds the gap in r²SCAN+U was typically a third of HSE06's."]}, "run_times": {"this_property": ["r²SCAN+U single point, 313 runs (spin-polarised): from 2.4 min (44 atoms, 128 k-points) to 24 min (88 atoms, 64 k-points) on 16 vCPUs, summing to 39 h.", "PBEsol+U single point, 3 runs (44 atoms, spin-polarised): from 21 s (24 k-points) to 68 s (96 k-points) on 16 vCPUs (AMD EPYC), summing to 1.9 min.", "PBEsol+U search for the lowest filling of the orbitals (44 atoms, 6 k-points, spin-polarised, light settings): 6.4 min on 4 vCPUs (AMD EPYC).", "PBEsol+U relaxation, 2 runs (44 atoms, spin-polarised): 58 s (72 k-points, 2 steps) and 94 s (40 k-points, 10 steps) on 16 vCPUs (AMD EPYC).", "PBEsol+U single point with band energies, 2 runs (44 atoms, 72 k-points, spin-polarised): 86 s (bands at 54 k-points) and 2.2 min (bands at 156 k-points) on 16 vCPUs (AMD EPYC).", "PBEsol+U DFPT permittivity and Born charges with their ground state (44 atoms, 72 k-points, 288-point k-mesh for the field's response in a reduced basis, spin-polarised): 21 min on 32 vCPUs (AMD EPYC).", "phonopy, phonon spectrum and thermal properties from given force constants (22 atoms): 11 s on 4 vCPUs (AMD EPYC).", "phonopy, phonon density of states from given force constants (22 atoms): 5 s on 4 vCPUs (AMD EPYC).", "phonopy, phonon dispersion from given force constants (22 atoms): 2 s on 4 vCPUs (Intel Xeon).", "Together these used 634 vCPU-hours."]}}